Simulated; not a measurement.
{"formula": "Cs2Cu2IrO6", "space_group": "R-3m", "property": "Bader charges", "method": {"name": "r²SCAN+U (U = 3 eV on Cu), with Bader's analysis of the density", "program": "our DFT code", "known_error": "In our tests on over 100 crystals, our DFT code's and VASP's mean charges of an element differed by 0.01 e in the median, and by about 0.3 e at most, in perchlorates, where our DFT code's match a calculation with all the electrons."}, "notes": ["A Bader charge is not an oxidation state: in a salt it's usually smaller, and in an alloy it also counts how the atoms share the space.", "Our own script averages the atoms' charges, and gives any maximum of the density on a bond between two like atoms of a non-metal or metalloid to those atoms.", "Electrons between the atoms, as in an electride, count as an atom's unless the density has a maximum there.", "The values leave out spin–orbit coupling.", "The remaining notes are on the crystal's structure and ground state.", "r²SCAN+U can choose the wrong magnetic order, or give one to a crystal that really has none."], "caution": "The crystal's structure or ground state is in some doubt; see the notes after the results.", "values": {"mean_charges_e": {"Cs": 0.87, "Cu": 0.93, "Ir": 2.35, "O": -0.99}, "mean_basin_volumes_Å3": {"Cs": 30.5, "Cu": 14.3, "Ir": 10.4, "O": 13.6}}, "structure": {"cell": {"a": 5.836, "c": 18.475}, "sites": [["Cs", "6c", 0, 0, 0.2122], ["Cu", "6c", 0, 0, 0.3846], ["Ir", "3a", 0, 0, 0], ["O", "18h", 0.1519, 0.8481, 0.0611]], "relaxed_in": "r²SCAN+U (U = 3 eV on Cu)", "starting_structure": "a calculated one from the Alexandria database"}, "ground_state": {"method": "r²SCAN+U", "program": "our DFT code", "energy_above_hull_meV_per_atom": 110, "magnetic_order": "antiferromagnetic", "kind_of_order_is_decided_in_this_method": false}, "notes_on_the_results": {"notes": ["The remaining notes are on the crystal's structure and ground state.", "The magnetic order is undecided, since the lowest states are too close to rank with confidence.", "The crystal comes out as a metal with its U, which suits insulators: a U favours moments, and an order of charges or orbitals that would open a gap can be missed.", "Spin–orbit coupling takes the ground state's density of states at the Fermi level from 0.34 to 0.43 per eV per atom."]}, "run_times": {"this_property": ["Our DFT code, r²SCAN+U single point with Bader charges (11 atoms, 675 k-points, spin-polarised): 81 s on 16 vCPUs (Intel Xeon)."]}}